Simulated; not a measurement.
{"formula": "NiCo2IrSe8", "space_group": "P2/m", "property": "magnetocrystalline anisotropy and orbital moments", "method": {"name": "r²SCAN with spin–orbit coupling, in the projected form, by second variation, summed by tetrahedra, without the spins' canting", "program": "dft", "known_error": "On 20 ferromagnetic metals in our tests, given their measured structures and orders, it had the measured easy direction for 16 and the anisotropy constant within a factor of two for 10, but another order can reverse its sign. r²SCAN has no unique form for spins that can tilt. On 60 random magnets with small cells, in the DFT code but with smearing, older PAW data and coarser k-meshes, the spin–orbit part in its multicollinear form, which we trust less, differed from the projected form's by a median of 21%, and had the other sign for 6."}, "notes": ["With so heavy an element, second variation can be a third off a self-consistent result.", "The anisotropy is for 0 K, and includes the dipolar energy. We haven't tested the orbital moments against measurements.", "An element's sites are numbered as they come in the structure.", "The remaining notes are on the crystal's structure and ground state.", "Without a U, r²SCAN can turn an insulating sulfide or selenide with moments into a metal, as r²SCAN did GaV₄S₈ in our tests, though most such metals had no gap in HSE06 either.", "r²SCAN can give a metal moments that are too large, or that the real one lacks, and can choose the wrong order."], "values": {"anisotropy_constant_MJ_per_m3": 0.11, "anisotropy_energy_meV_per_magnetic_atom": 0.051, "easy_axis": "[0.17 0 1]", "hard_axis": "[1 0 −0.12]", "direction_is_clear_of_the_k_point_error": true, "spin_magnetisation_T": 0.06, "orbital_moments_μB": {"spins along [0.17 0 1]": {"Ni": 0.071, "Co": 0.067, "Se1": 0.006, "Se2": 0.007, "Se3": 0.0}, "spins along b": {"Ni": 0.07, "Co": 0.07, "Se1": -0.001, "Se2": 0.001, "Se3": 0.002}}}, "structure": {"cell": {"a": 4.923, "b": 7.447, "c": 5.991, "beta": 89.63}, "sites": [["Ni", "1a", 0, 0, 0], ["Co", "2l", 0.5, 0.2529, 0.5], ["Ir", "1b", 0, 0.5, 0], ["Se", "2m", 0.2024, 0, 0.6173], ["Se", "2n", 0.2062, 0.5, 0.6187], ["Se", "4o", 0.3003, 0.25, 0.125]], "relaxed_in": "r²SCAN", "starting_structure": "a calculated one from the Alexandria database"}, "ground_state": {"method": "r²SCAN", "program": "dft", "energy_above_hull_meV_per_atom": 15, "magnetic_order": "ferrimagnetic"}, "notes_on_the_results": {"notes": ["In the calculated order, spins are parallel out to 3.77 Å, and opposed in all of the Co–Ni pairs at 4.30 Å and in all at 4.32 Å. The real crystal's pattern can be another.", "Spin–orbit coupling is added to the collinear state by second variation. In r²SCAN the spin moments within atomic spheres are Ni −1.15, Co 1.42, Se1 −0.06, Se3 −0.04 μB. The magnetic atoms are taken to be those of Ni and Co.", "The easiest direction is [0.17 0 1]. Spins along b cost 0.051 meV per magnetic atom more, and along [1 0 −0.12], the hardest, 0.392. The barrier between the first two is K = 0.111 MJ/m³, to within about 0.035 from the k-points and how they are summed.", "In meV per magnetic atom, the energy along b less that along [0.17 0 1] is made of +0.047 from spin–orbit coupling in second variation with smearing, +0.008 from removing the smearing and −0.004 from the dipolar fields between the atoms (without a sample's shape). Half the change in each element's spin–orbit energy is Ni +0.024, Co +0.003, Ir +0.010, Se +0.003. That splits what two elements cause together equally between them, and would add up to the first part if second order were exact.", "Orbital moments are means over a site's atoms, projected on orthogonalised (Löwdin) atomic orbitals, in second variation, and positive where parallel to the atom's spin.", "The anisotropy field 2|K|/M would be 4.5 T and the hardness 5.96, but no field, magnetic hardness or energy product is given as a value where μ₀M is under 0.2 T.", "The dipolar part is summed over the spin density of the run without spin–orbit coupling. It leaves out each atom's field on itself, taking an atom to be all the points that lie nearest to it.", "In its projected form, r²SCAN sees the spin density only along the direction that is being tested, so a tilt of the spins away from that direction has no exchange field. Symmetry lets the spins cant when they lie along some of these directions. The projected form leaves out the energy of that canting, which can exceed the whole anisotropy, and reverse its sign.", "The finest k-mesh has 1,440 points. The directions' energies are summed on it by tetrahedra, which have no smearing but converge more slowly with the k-mesh. The density, the spin and orbital moments and the elements' shares have a Gaussian smearing of 0.1 eV. The PAW data and the cutoff, of 627 eV, are the defaults of the DFT code."]}, "run_times": {"this_property": ["r²SCAN single point (12 atoms, 180 k-points, spin-polarised): 37 s on 8 vCPUs (Intel Xeon).", "NumPy and SciPy, dipolar sum over the spin density: 6 s on 8 vCPUs (Intel Xeon).", "r²SCAN single point with force-theorem magnetic anisotropy, continued from the converged state (12 atoms, 180 k-points, 1,440-point k-mesh for the non-self-consistent bands, spin-polarised): 5.9 min on 8 vCPUs (Intel Xeon).", "Together these used 53 vCPU-minutes."]}}